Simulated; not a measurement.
{"formula": "GaAlO3", "space_group": "R32", "property": "quasiparticle band gap", "method": {"name": "G₀W₀ from r²SCAN, without phonons or spin–orbit coupling, but for the values that name the coupling", "program": "dft", "known_error": "In our tests on 11 crystals to which it gave over 7 eV, G₀W₀ from r²SCAN missed the measured band gap by 0.45 eV on average and by up to 0.9, and was too wide in all five oxides and too narrow in three of four fluorides."}, "notes": ["For the gap with spin–orbit coupling, each band edge is moved as the coupling moves it in r²SCAN.", "Excitons absorb light below this gap: by some tens of meV in a covalent semiconductor, by up to several tenths of an eV in an oxide, and by 1 to 4 eV where molecular ions or separate groups, such as NO₂⁻ or VO₄³⁻, hold them.", "The DFT code gives the quasiparticle levels, and our own scripts extrapolate them in plane waves and k-points and interpolate them onto a denser mesh of k-points.", "Coordinates of k are in the reciprocal axes of the conventional cell."], "structure": {"cell": {"a": 4.876, "c": 13.212}, "sites": [["Ga", "6c", 0, 0, 0.1043], ["Al", "6c", 0, 0, 0.3971], ["O", "9d", 0.3165, 0, 0], ["O", "9e", 0.7055, 0, 0.5]], "relaxed_in": "r²SCAN", "starting_structure": "an ordered model of a disordered alloy, made by putting other elements into a structure from the Materials Project or the Crystallography Open Database and relaxing it with the learned potential PET-OMat"}, "values": {"band_gap_eV": 7.06, "gap_type": "indirect", "valence_top_at": "near k = (0.14, 0.14, 0)", "conduction_bottom_at": "Γ", "least_direct_gap_eV": 7.22, "least_direct_gap_at": "Γ", "numerical_error_eV": 0.06, "quasiparticle_weight_at_valence_top": 0.8, "quasiparticle_weight_at_conduction_bottom": 0.85, "gap_between_the_same_states_in_r²SCAN_eV": 4.96, "gap_between_the_same_states_with_bare_exchange_eV": 14.9, "band_gap_with_spin_orbit_eV": 7.06, "least_direct_gap_with_spin_orbit_eV": 7.22}, "measured": ["Measured on AlGaO3 (alloy, R-3c): band gap 6.45 eV (film, XPS energy-loss onset)."], "ground_state": {"method": "r²SCAN", "program": "dft", "energy_above_hull_meV_per_atom": 20, "band_gap_eV": 4.96, "magnetic_order": "none"}, "notes_on_the_results": {"notes": ["On 64 k-points, with the screening and the empty bands cut off at 100 eV, G₀W₀'s gap is an unconverged 6.74 eV. Extrapolating the mesh, from 27 and 64 points, changes that by −0.01 eV. Extrapolating the basis, by runs with harder PAW files and cutoffs of up to 400 eV on a coarser mesh, and by a remainder that is fitted to higher cutoffs in small cells, changes it by +0.34 eV. An edge lies between the mesh's points, where the correction is interpolated. The numerical error is about ±0.06 eV, mostly from the basis.", "Spin–orbit coupling changes r²SCAN's gap by under 0.02 eV."]}, "run_times": {"this_property": ["G₀W₀@r²SCAN quasiparticle energies with their ground state, 5 runs (10 atoms): from 6 s (2×2×2 k-mesh, 240 bands, 100 eV screening cutoff) to 23 s (2×2×2 k-mesh, 913 bands, 260 eV screening cutoff) on 4 vCPUs (AMD EPYC), summing to 72 s.", "G₀W₀@r²SCAN quasiparticle energies with their ground state (10 atoms, 2×2×2 k-mesh, 1,697 bands, 400 eV screening cutoff): 31 s on 16 vCPUs (AMD EPYC).", "r²SCAN single point with band energies, 2 runs (10 atoms, 100 k-points): 5 s (bands at 2 k-points) and 6 s (bands at 14 k-points) on 4 vCPUs.", "r²SCAN+SOC single point with band energies (10 atoms, 100 k-points, with a search for the band edges over many further k-points): 5 s on 16 vCPUs (AMD EPYC).", "Together these used 15 vCPU-minutes."]}}